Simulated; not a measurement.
{"material": "P6/mmm SrAg₅(0001) on P6₃mc MoN(11-20)", "family": "joints between two conductors", "design": {"substrate": "MoN", "film": "SrAg5", "fit": 1}, "method": "One abrupt interface between two stoichiometric slabs in vacuum, at 0 K, with the film strained to the substrate. Indices are on the axes of each space group's standard setting. Each crystal was relaxed beforehand in r²SCAN+rVV10 in VASP. The learned potential PET-MAD ranked its faces and endings, and with D3 chose the arrangement, and but for magnetic metals and some other magnets set the film's thinning and inner displacements and each slab's far face, which DFT holds as they are. r²SCAN+rVV10 in our DFT code (PAW, 480 eV, dipole correction) relaxed up to 6 Å on each side of the interface, and the same atoms of each slab alone, for up to three pairs of endings. The values are those of the pair with the highest work of separation less the cost of its two cuts, which is the potential's less what the bare slabs gain in DFT.", "check_against_measurements": {"summary": "The works were compared with published values for 30 pairs. The 6 pairs of solid elements, whose values rest on estimated surface energies, were 0.27 J/m² off (root mean square), but the 24 of a metal on a carbide, nitride or boride, mostly measured as liquid drops and then raised by 28% (the median by which the solid metals' calculated surface energies exceed their liquids' measured surface tensions), were 1.3 J/m² too high on average, and their differences hardly beat predicting none (1.15 against 1.26 J/m²). The work functions of 41 faces, nearly all of elements, were 0.31 eV off, and 0.11 eV too low on average. Works between other compounds, and the distance, are unchecked. About a fifth of the library was added after this comparison: most of its magnets, ordered alloys and semimetals, every crystal of over 24 atoms, and those with Pr, Nd or a noble gas.", "properties": {"work of separation": {"bar": "missed, with an error in a change of 1.18 J/m², against a bar of 0.45 and 1.44 for predicting no change", "least_change_taken_as_resolved": "1.45 J/m²"}, "contact potential": {"bar": "missed, with an error in a change of 0.41 eV, against a bar of 0.30 and 0.82 for predicting no change", "least_change_taken_as_resolved": "0.45 eV"}}}, "warnings": ["Nothing tests how far the two crystals would react in time, or whether this interface could be grown. Other faces, endings or oxygen contents can give very different values."], "substrate": {"formula": "MoN", "space_group": "P6_3mc", "lattice_lengths_A": [5.733, 5.733, 5.637], "face": "(11-20)", "cells_in_the_ending": 1, "outer_planes_before_relaxing": "Mo₄N₄, Mo₄N₄ at 1.5 Å, Mo₄N₄ at 3.0 Å", "on_the_relaxed_bare_face": "each element's outermost atom lies at a depth of 0.0 Å for N and 0.1 Å for Mo", "bare_work_function_eV": 4.12}, "film": {"formula": "SrAg5", "space_group": "P6/mmm", "lattice_lengths_A": [5.697, 5.697, 4.548], "face": "(0001)", "cells_in_the_ending": 1, "outer_planes_before_relaxing": "SrAg₂, Ag₃ at 2.3 Å", "on_the_relaxed_bare_face": "each element's outermost atom lies at a depth of 0.0 Å for Ag and 0.3 Å for Sr", "note": "The lattice lengths are the unstrained crystal's, and the bare levels the strained film's.", "bare_work_function_eV": 3.73}, "fit": "2 cells of SrAg₅(0001) on 1 of MoN(11-20), with [11-20] along [0001], in 56.0 Å² and 116 atoms; the film is strained by +0.6% and −1.1% in the plane and +0.3% along its normal", "values": {"work_of_separation_J_per_m2": 2.52, "shortest_distance_across_A": 2.52, "contact_potential_eV": -0.39}, "standard_errors": {"contact_potential_eV": 0.01}, "definitions": {"work_of_separation_J_per_m2": "The energy to part the interface into two relaxed slabs, with the film still strained.", "shortest_distance_across_A": "The shortest distance between an atom of the substrate and one of the film.", "contact_potential_eV": "The film's work function less the substrate's, on the bare faces that join.", "standard_errors": "Rough allowances for tied endings, a field in a slab, charge in r²SCAN's bands or a semimetal's gap on the k-mesh. They aren't statistical, and leave out the method's own error."}, "search": ["the learned potential PET-MAD, with D3's dispersion, relaxed 48 placings of 6 pairs of endings, and has a work of separation of 2.55 J/m² for this one", "MoN ends, before relaxing and in one cell of its face, in Mo₄N₄, Mo₄N₄ at 1.5 Å, Mo₄N₄ at 3.0 Å", "SrAg₅ ends, before relaxing and in one cell of its face, in SrAg₂, Ag₃ at 2.3 Å"], "other_endings": ["in the same DFT with MoN ending in Mo₄N₄, Mo₄N₄ at 1.4 Å, Mo₄N₄ at 2.9 Å, which ranks 0.02 J/m² behind: contact potential −0.42 eV and work of separation 2.53 J/m², with a bare work function of 4.14 eV for MoN and Sr–N nearest across (its joined cell's furthest atom, of Mo, moved 0.24 Å)", "in the same DFT with MoN ending in Mo₂N₂, Mo₄N₄ at 1.5 Å, Mo₄N₄ at 3.0 Å (the cut goes through a plane of Mo₄N₄, and leaves it partly filled, with Mo₂N₂), which ranks 0.54 J/m² behind: contact potential −0.59 eV and work of separation 2.08 J/m², with a bare work function of 4.31 eV for MoN and Sr–N nearest across (its joined cell's furthest atom, of Ag, moved 1.34 Å; less sure, for a rearranged joined cell)", "another pair of endings ties with the first, in this ranking or in the potential's alone, so its values could have come first"], "bonding": "shortest distance across 2.52 Å (Sr–N, the film's atom first); contacts within 1.17 times their covalent radii and 0.7 Å of both atoms' shortest: Sr–N 3.6 per nm² at 2.52 Å, Ag–Mo 14.3 per nm² at 2.81–2.97 Å", "structure": {"cell_A": [[5.637, 0.0, 0.0], [0.0, 9.93, 0.0], [0.0, 0.0, 40.32]], "symbols": "Mo Mo Mo Mo N N N N Mo Mo N N N N Mo Mo Mo Mo Mo Mo N N N N Mo Mo N N N N Mo Mo Mo Mo Mo Mo N N N N Mo Mo N N N N Mo Mo Mo Mo Mo Mo N N N N Mo Mo N N N N Mo Mo Mo Mo Mo Mo N N N N Mo Mo N N N N Mo Mo Ag Ag Ag Sr Ag Ag Ag Ag Ag Sr Ag Ag Ag Ag Ag Sr Ag Ag Ag Ag Ag Sr Ag Ag Ag Ag Ag Sr Ag Ag Ag Ag Ag Sr Ag Ag", "substrate_atoms": 80, "positions_from_the_learned_potential_A": [[2.81, 4.91, 7.14], [5.63, 5.02, 7.14], [5.63, 9.92, 7.16], [2.82, 0.0, 7.16], [1.37, 8.41, 6.93], [4.19, 1.51, 6.94], [1.42, 3.44, 6.93], [4.24, 6.48, 6.93], [2.83, 7.45, 8.03], [0.01, 2.47, 8.03], [4.28, 4.1, 8.35], [1.46, 5.82, 8.35], [4.22, 9.06, 8.37], [1.4, 0.86, 8.37], [2.82, 2.51, 8.4], [0.0, 7.42, 8.4], [2.83, 0.03, 9.81], [0.01, 9.9, 9.81], [5.63, 5.07, 9.8], [2.81, 4.86, 9.8], [1.28, 3.29, 9.75], [4.1, 6.63, 9.75], [1.48, 8.26, 9.75], [4.3, 1.67, 9.75], [2.82, 2.52, 11.06], [5.64, 7.41, 11.06], [4.27, 9.11, 11.22], [1.45, 0.82, 11.22], [4.26, 4.14, 11.21], [1.44, 5.79, 11.21], [2.82, 7.51, 11.31], [5.64, 2.42, 11.31], [2.79, 4.97, 12.65], [5.61, 4.97, 12.65], [0.01, 0.13, 12.65], [2.83, 9.8, 12.65], [1.28, 8.28, 12.65], [4.1, 1.66, 12.65], [1.46, 3.31, 12.65], [4.27, 6.62, 12.65], [2.83, 7.51, 13.96], [0.01, 2.42, 13.96], [4.27, 4.14, 14.08], [1.46, 5.79, 14.08], [4.27, 9.1, 14.08], [1.46, 0.83, 14.08], [2.83, 2.55, 14.2], [0.01, 7.38, 14.2], [2.83, 9.84, 15.51], [0.01, 0.1, 15.52], [0.0, 5.11, 15.5], [2.82, 4.82, 15.5], [1.27, 3.31, 15.5], [4.09, 6.61, 15.49], [1.39, 8.29, 15.49], [4.22, 1.65, 15.5], [2.8, 2.58, 16.87], [5.62, 7.35, 16.84], [4.3, 9.1, 16.92], [1.49, 0.82, 16.94], [4.31, 4.14, 16.93], [1.5, 5.8, 16.91], [2.8, 7.57, 16.94], [5.62, 2.36, 16.97], [2.84, 4.86, 18.43], [0.04, 5.09, 18.42], [0.02, 0.12, 18.42], [2.86, 9.8, 18.42], [1.3, 8.32, 18.34], [4.11, 1.6, 18.36], [1.33, 3.36, 18.33], [4.16, 6.58, 18.33], [2.88, 7.56, 19.61], [0.03, 2.37, 19.62], [4.33, 4.07, 19.67], [1.52, 5.88, 19.66], [4.35, 8.99, 19.66], [1.52, 0.92, 19.66], [2.84, 2.63, 19.66], [0.06, 7.31, 19.65], [2.84, 2.49, 33.39], [4.25, 0.01, 33.37], [0.02, 2.49, 33.38], [4.26, 4.97, 31.24], [4.26, 1.67, 31.12], [1.44, 3.31, 31.12], [2.85, 2.49, 28.86], [4.26, 0.0, 28.86], [0.03, 2.49, 28.86], [4.26, 4.97, 26.59], [4.26, 1.64, 26.58], [1.43, 3.34, 26.58], [2.84, 2.49, 24.33], [4.26, 0.0, 24.24], [0.02, 2.49, 24.33], [4.25, 4.94, 21.99], [4.24, 1.75, 22.02], [1.43, 3.23, 22.03], [0.02, 7.46, 33.39], [1.43, 4.97, 33.37], [2.84, 7.46, 33.38], [1.44, 0.01, 31.24], [1.44, 6.64, 31.12], [4.26, 8.28, 31.12], [0.03, 7.45, 28.86], [1.44, 4.97, 28.86], [2.84, 7.45, 28.86], [1.44, 0.0, 26.59], [1.44, 6.62, 26.58], [4.25, 8.29, 26.58], [0.04, 7.46, 24.33], [1.44, 4.97, 24.25], [2.85, 7.45, 24.32], [1.43, 0.03, 21.97], [1.45, 6.75, 22.04], [4.27, 8.15, 22.03]], "relaxed_positions_A": [[2.81, 4.91, 7.14], [5.63, 5.02, 7.14], [5.63, 9.92, 7.16], [2.82, 0.0, 7.16], [1.37, 8.41, 6.93], [4.19, 1.51, 6.94], [1.42, 3.44, 6.93], [4.24, 6.48, 6.93], [2.83, 7.45, 8.03], [0.01, 2.47, 8.03], [4.28, 4.1, 8.35], [1.46, 5.82, 8.35], [4.22, 9.06, 8.37], [1.4, 0.86, 8.37], [2.82, 2.51, 8.4], [0.0, 7.42, 8.4], [2.83, 0.03, 9.81], [0.01, 9.9, 9.81], [5.63, 5.07, 9.8], [2.81, 4.86, 9.8], [1.28, 3.29, 9.75], [4.1, 6.63, 9.75], [1.48, 8.26, 9.75], [4.3, 1.67, 9.75], [2.82, 2.52, 11.06], [5.64, 7.41, 11.06], [4.27, 9.11, 11.22], [1.45, 0.82, 11.22], [4.26, 4.14, 11.21], [1.44, 5.79, 11.21], [2.82, 7.51, 11.31], [5.64, 2.42, 11.31], [2.79, 4.97, 12.65], [5.61, 4.97, 12.65], [0.01, 0.13, 12.65], [2.83, 9.8, 12.65], [1.28, 8.28, 12.65], [4.1, 1.66, 12.65], [1.46, 3.31, 12.65], [4.27, 6.62, 12.65], [2.83, 7.51, 13.96], [0.01, 2.42, 13.96], [4.27, 4.14, 14.08], [1.46, 5.79, 14.08], [4.27, 9.1, 14.08], [1.46, 0.83, 14.08], [2.83, 2.55, 14.2], [0.01, 7.38, 14.2], [2.79, 9.9, 15.48], [-0.03, 0.04, 15.49], [0.01, 5.1, 15.51], [2.83, 4.82, 15.52], [1.27, 3.31, 15.51], [4.09, 6.62, 15.5], [1.42, 8.28, 15.48], [4.24, 1.66, 15.49], [2.84, 2.55, 16.86], [5.66, 7.38, 16.85], [4.29, 9.12, 16.92], [1.48, 0.81, 16.93], [4.31, 4.12, 16.93], [1.49, 5.81, 16.92], [2.84, 7.58, 16.97], [5.65, 2.36, 16.99], [2.83, 4.89, 18.38], [0.02, 5.04, 18.39], [0.03, 0.11, 18.4], [2.85, 9.83, 18.44], [1.31, 8.3, 18.36], [4.13, 1.63, 18.38], [1.35, 3.34, 18.34], [4.17, 6.6, 18.33], [2.89, 7.59, 19.6], [0.06, 2.35, 19.63], [4.32, 4.07, 19.69], [1.51, 5.87, 19.66], [4.34, 9.0, 19.64], [1.51, 0.92, 19.66], [2.88, 2.69, 19.66], [0.09, 7.25, 19.64], [2.9, 2.47, 33.41], [4.31, -0.01, 33.39], [0.08, 2.47, 33.41], [4.32, 4.95, 31.26], [4.32, 1.65, 31.15], [1.5, 3.29, 31.15], [2.91, 2.47, 28.88], [4.32, -0.01, 28.88], [0.09, 2.47, 28.88], [4.33, 4.96, 26.59], [4.33, 1.62, 26.6], [1.5, 3.32, 26.6], [2.92, 2.47, 24.36], [4.34, -0.02, 24.26], [0.1, 2.47, 24.34], [4.37, 4.89, 22.08], [4.3, 1.7, 22.03], [1.52, 3.26, 22.04], [0.09, 7.44, 33.41], [1.5, 4.96, 33.39], [2.9, 7.44, 33.41], [1.5, -0.01, 31.26], [1.5, 6.62, 31.15], [4.32, 8.26, 31.15], [0.09, 7.44, 28.88], [1.5, 4.95, 28.88], [2.91, 7.44, 28.88], [1.51, -0.01, 26.57], [1.51, 6.59, 26.61], [4.33, 8.28, 26.6], [0.13, 7.45, 24.36], [1.53, 4.96, 24.28], [2.94, 7.44, 24.35], [1.52, 0.04, 22.02], [1.55, 6.74, 22.06], [4.36, 8.08, 22.05]], "largest_force_eV_per_A": 0.079}, "run_times": ["structure search with the learned potential PET-MAD and D3 (116 atoms): 313 s on 16 vCPUs (AMD EPYC).", "r²SCAN+rVV10 relaxation of a slab in our DFT code, 7 runs (36 to 116 atoms): 36 to 1,112 s each on 16 vCPUs (AMD EPYC, Intel Xeon).", "r²SCAN+rVV10 single point of a slab in our DFT code, 7 runs (36 to 116 atoms): 58 to 266 s each on 16 vCPUs (AMD EPYC, Intel Xeon)."]}